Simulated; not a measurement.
{"formula": "Hf4CN", "space_group": "Imma", "property": "optical response and colour of a metal", "method": {"name": "r²SCAN", "program": "dft", "known_error": "In our tests on 21 metals, its reflectance near 633 nm missed the measured one by 4 percentage points in the median, but by 19 to 28 in copper, TiN and AuAl₂, and in an earlier test by 38 in VN."}, "notes": ["The spectrum is that of independent particles, without local fields or spin–orbit coupling. The free electrons' damping isn't calculated, but taken as 0.1 eV. The transitions between bands are smeared by 0.1 eV, and their lifetimes, which would smooth peaks and dips, are left out.", "A reflectance is a flat surface's at normal incidence, and the colour is that of its mirror reflection in daylight. They and ε are means over polarisations. The film is free-standing and has that mean ε, and the sunlight is AM1.5G. The sphere is far smaller than the wavelength, and a value for a range is a mean over photon energy.", "The lowest plasmon is taken as the first energy at which ε₁ rises through zero with an ε₂ under 2, or under 5 if that zero is sharp. The strongest peak of energy loss can lie far higher. Over 8 eV ε₁ often grazes zero, so the plasmon can be many eV wide, and another zero could have counted. Its energy hasn't been tested against measurement."], "structure": {"cell": {"a": 6.457, "b": 6.476, "c": 9.102}, "sites": [["Hf", "8h", 0, 0.0091, 0.2473], ["Hf", "8i", 0.2447, 0.25, 0.0031], ["C", "4a", 0, 0, 0], ["N", "4c", 0.25, 0.25, 0.25]], "relaxed_in": "r²SCAN", "starting_structure": "a calculated one from the Alexandria database"}, "values": {"unscreened_plasma_energy_of_free_electrons_eV": 3.11, "least_unscreened_plasma_energy_over_polarisations_eV": 3.03, "polarisation_of_plasmon_and_onset": "none, as they are those of the mean ε", "lowest_plasmon_eV": 17.97, "interband_onset_eV": null, "reflectance_percent": {"450 nm": 48, "550 nm": 48, "633 nm": 49, "650 nm": 49}, "permittivity_at_633_nm": {"ε1": 1.7, "ε2": 16}, "interband_ε2": {"0.5 eV": 50, "0.75 eV": 50, "1 eV": 33, "1.25 eV": 24, "1.5 eV": 19, "2 eV": 16, "3 eV": 9.0, "5 eV": 6.4}, "colour_CIELAB": {"L*": 75, "a*": -1, "b*": 0, "C*": 1}, "sunlight_absorbed_by_an_opaque_piece_percent": 46, "daylight_through_a_10_nm_film_percent": 28, "width_of_hyperbolic_range_eV": 0.0, "absorption_of_a_small_sphere_in_water_um2_per_um3": {"400 to 700 nm": 19, "700 to 1350 nm": 6.7}, "mean_interband_ε2_from_800_to_2500_nm": 35}, "ground_state": {"method": "r²SCAN", "program": "dft", "energy_above_hull_meV_per_atom": 52, "magnetic_order": "none"}, "notes_on_the_results": {"notes": ["The free electrons' plasma energy is 3.11 eV (3.2 along a, 3.0 along b and 3.1 along c). The mean ε₁ first rises through zero at 1.71 eV, but with an ε₂ of 17 that is too damped to count as a plasmon. The lowest zero that is sharp, or has little loss, is the plasmon at 17.97 eV.", "Up to 8 eV, the mean ε₂ of the transitions between bands has local peaks of 8.6 at 4.4 eV and 7.7 at 6.4 eV. It is already over 1 at 0.3 eV, the lowest energy that is looked at, so no onset is given. A clear window, in which it stays under 1 just above the plasmon, is looked for only where the plasmon lies under 5 eV.", "At 633 nm, by axis, ε is 3.0 + 17i along a, −0.42 + 15i along b and 2.4 + 16i along c. Depending on the polarisation, it reflects 49% along a, 50% along b and 48% along c, a contrast of 2 points.", "The absorption of a small sphere of it in water has no strong, clear peak between 0.5 and 5 eV, but rises to 59 μm² per μm³ by 5 eV. The sphere's plasmon needs ε₁ near −3.5 and a small ε₂.", "From 1.64 eV to 2.04 eV, ε₁ is negative for one polarisation and positive for another, and that is the widest of several such stretches. But to count as hyperbolic it has to be larger in size than ε₂ in both, and no such range is 0.05 eV wide. Within that stretch it comes nearest at 1.69 eV, where ε is 1.3 + 15i along a, −1.6 + 18i along b and −0.37 + 18i along c.", "The remaining notes are on the crystal's structure and ground state.", "Another structure of this formula, one from Alexandria in space group I4_1md, lies 14 meV per atom below the crystal."]}, "run_times": {"this_property": ["r²SCAN single point with independent-particle optics (12 atoms, 300 k-points, 150-point k-mesh for the optics, 214 bands, k·p interpolation between the k-points): 2.5 min on 4 vCPUs (AMD EPYC)."]}}